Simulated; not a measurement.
{"title": "SiHCl₃(g) → SiHCl₂* + Cl*, at the two atoms of one dimer (bare Si and bare Si) on otherwise H-covered Si(001)-2×1, with one As atom just under the site", "sort": "dissociative adsorption", "process": "epitaxy on Si from the vapour, or its doping, pretreatment or contamination", "equation": "SiHCl₃(g) → SiHCl₂* + Cl*", "surface": "H-covered Si(001)-2×1, with one As atom just under the site: rows of dimers, eight to a cell. Each dangling bond bears H, except at the reacting site. The site is the two atoms of one dimer (Si and Si), which are bare. What it costs to uncover a site isn't counted. In the equation, * marks a group on the surface.", "molecules": ["trichlorosilane"], "series": [{"series": "dissociative adsorption, as a guest atom changes (reaction: SiHCl₃(g) → SiHCl₂* + Cl*; crystal: Si; face: (001)-2×1; cover of the other sites: H; at the two atoms of one dimer (bare Si and bare Si))", "what_changes": "a guest atom", "here": "with one As atom just under the site"}, {"series": "dissociative adsorption, as the reaction changes (crystal: Si; face: (001)-2×1; cover of the other sites: H; a guest atom: with one As atom just under the site; at the two atoms of one dimer (bare Si and bare Si))", "what_changes": "the reaction", "here": "SiHCl₃(g) → SiHCl₂* + Cl*"}], "method": {"slab": "The slab has 7 atomic layers, and was built at the bulk's r²SCAN+rVV10 lattice constants. Its lowest two layers are held, as is the underside's ending of H. The top's reconstruction and cover were chosen, and weren't tested against others. For this record DFT relaxed all but the 64 held atoms of the slab's 158 (Si₁₁₁AsH₄₆), in a periodic cell of 15.37 by 15.37 Å at 90° (2.36 nm²) that is 27.5 Å high.", "dft": "Plane-wave PAW DFT in our DFT code, with a cutoff of 510 eV (around which the plane waves fade out), the single k-point (0.25, 0.25), Gaussian smearing of 0.02 eV and a dipole correction. Each gas is one molecule in a box, at the same cutoff. Structures were converged on r²SCAN+rVV10's own forces, to 0.03 eV/Å unless a doubt says otherwise, by our optimiser, in which a learned potential only chooses the next point. Each energy is then a single point with a search for lower electronic states, magnetic ones included. The values in HSE06-D3(BJ), rev-vdW-DF2 and RPBE are such single points on r²SCAN+rVV10's structures, and not those methods' own minima or saddles. RPBE has no dispersion term, so can put a state that dispersion binds, as it does a large adsorbed molecule, far too high.", "search": "Paths were searched with the potential PET-MAD (PET-MAD-S 1.6, learned from r²SCAN without spin), with D3(BJ) added. From 2 choices of reacting atoms it relaxed 112 poses with the bonds half made, tried to climb from 16 of them to saddles, and drove the bonds from 10 other starts, and found 7 paths, repeats included. 2 of the lowest paths were then tried in DFT. The record gives one that runs downhill from the gas if there is one, and otherwise the lowest, preferring those without side reactions. Each saddle has a negative curvature in DFT, and was followed down on both sides. A lower path, or another reaction altogether, may exist. Any barrier between the gas and the path's start wasn't searched for in DFT.", "zero_point_terms": "They are harmonic, from the vibrations of 11 atoms at and around the reacting bonds, with all the others held. Each is for r²SCAN+rVV10's own states, and needn't suit a method whose value is between others.", "warnings": "The optimiser's points go through the program's interface for dynamics, which can warn of a trajectory's energy whenever the search jumps to an unrelated structure. A real change of electronic state at a given structure shows against its single point, and is then listed as a doubt."}, "known_errors": ["This sort of step missed our check against measurements. Against 3 measured activation energies of hydrides' and HCl's sticking on Si(001) and Ge(001), with zero-point terms added and the lowest of our mechanisms for each, r²SCAN+rVV10 was off by 0.33 eV on average (98% of their mean size), and too low in each. On the same structures the error was 0.26 eV (77%) in HSE06-D3(BJ), 0.21 eV (62%) in rev-vdW-DF2, 0.19 eV (57%) in RPBE. An apparent activation energy of sticking is only a rough measure of the saddle's energy from the gas.", "In 94 random steps of this kind, a second search with two to four times the tries found a path more than 0.1 eV lower, or one with no barrier, in 6, where barriers averaged 1.0 eV. Six slower ones hadn't ended, and neither search can find a mechanism that wasn't among its routes.", "On our structures, mostly of non-metals, VASP's single points repeated 133 of r²SCAN+rVV10's barriers to 0.008 eV on average (1% of their mean size), and 159 reaction energies to 0.012 eV (1%). A finer k-mesh moved such values by under 0.01 eV on average (under 1%), and by 0.17 eV at most.", "Energies are electronic ones, extrapolated to no smearing, with no zero-point, thermal or entropy terms and no spin–orbit coupling. They hold for this slab and coverage, and the slab's size wasn't varied for this case."], "reacting_bonds": {"site_and_mechanism": "SiHCl₂ goes to a surface Si atom and Cl to the other", "bonds_to_form": ["Si159–Si11", "Cl160–Si12"], "bonds_to_break": ["Si159–Cl160"]}, "outcome": "Two saddles were found on the path.", "values": [{"quantity": "barrier", "definition": "The energy of saddle 2 less that of the adsorbed complex. It's the path's largest rise from a minimum to a later saddle. The path itself starts 0.05 eV above the latter, and no barrier between those two was calculated.", "eV": {"r²SCAN+rVV10": 0.26, "HSE06-D3(BJ)": 0.27, "rev-vdW-DF2": 0.28, "RPBE": 0.51}, "agreement": "The slab's 3 methods with dispersion span 0.02 eV, or 8% of r²SCAN+rVV10's value.", "zero_point_term_to_add_eV": {"r²SCAN+rVV10": -0.01}}, {"quantity": "saddle's energy from the gas", "definition": "The energy of saddle 2 less that of the reactants apart. It's negative where the saddle lies below the gas's level.", "eV": {"r²SCAN+rVV10": -0.12, "HSE06-D3(BJ)": -0.3, "rev-vdW-DF2": -0.11, "RPBE": 0.78}, "agreement": "The slab's 3 methods with dispersion agree on the sign, and span 0.19 eV, or 158% of r²SCAN+rVV10's value. RPBE, without dispersion, has the opposite sign to r²SCAN+rVV10.", "zero_point_term_to_add_eV": {"r²SCAN+rVV10": 0.0}}, {"quantity": "reverse barrier", "definition": "The energy of saddle 2 less that of the path's end. It's the largest such rise on the way back from the path's end.", "eV": {"r²SCAN+rVV10": 1.46, "HSE06-D3(BJ)": 1.44, "rev-vdW-DF2": 1.43, "RPBE": 1.53}, "agreement": "The slab's 3 methods with dispersion span 0.03 eV, or 2% of r²SCAN+rVV10's value.", "zero_point_term_to_add_eV": {"r²SCAN+rVV10": -0.02}}, {"quantity": "largest rise", "definition": "Each method's own largest rise from one state to a later one, between the reactants and the products, among the states that it calculated. In r²SCAN+rVV10 it's from the adsorbed complex to saddle 2.", "eV": {"r²SCAN+rVV10": 0.26, "HSE06-D3(BJ)": 0.27, "rev-vdW-DF2": 0.28, "RPBE": 0.78}, "agreement": "The slab's 3 methods with dispersion span 0.02 eV, or 8% of r²SCAN+rVV10's value.", "zero_point_term_to_add_eV": {"r²SCAN+rVV10": -0.01}}, {"quantity": "adsorption energy", "definition": "The energy of the adsorbed complex less that of the reactants apart. It's negative where the gas binds, before it reacts. Only places near the reacting sites were searched.", "eV": {"r²SCAN+rVV10": -0.38, "HSE06-D3(BJ)": -0.57, "rev-vdW-DF2": -0.39, "RPBE": 0.27}, "agreement": "The slab's 3 methods with dispersion agree on the sign, and span 0.19 eV, or 50% of r²SCAN+rVV10's value. RPBE, without dispersion, has the opposite sign to r²SCAN+rVV10.", "zero_point_term_to_add_eV": {"r²SCAN+rVV10": 0.01}}, {"quantity": "reaction energy", "definition": "The energy of the path's end less that of the reactants apart. It's negative where the step releases energy. The product is the minimum in which this path ends, and may not be the lowest.", "eV": {"r²SCAN+rVV10": -1.58, "HSE06-D3(BJ)": -1.74, "rev-vdW-DF2": -1.54, "RPBE": -0.74}, "agreement": "The slab's 3 methods with dispersion agree on the sign, and span 0.20 eV, or 13% of r²SCAN+rVV10's value. RPBE, without dispersion, has the same sign as r²SCAN+rVV10.", "zero_point_term_to_add_eV": {"r²SCAN+rVV10": 0.02}}], "rate_constants": {"about": "log₁₀ of rates in s⁻¹ over one saddle at one site, by harmonic transition-state theory. Each takes its method's energies, and r²SCAN+rVV10's quantum vibrations of the atoms that the zero-point terms cover, with those under 50 cm⁻¹ raised to that. The spread is that of the methods with dispersion. It isn't the whole error, since tunnelling, other paths, anharmonic motion and the other atoms' entropy are left out. None is given where a barrier is too low for the theory, or from a molecule that the method binds by under 3kT. They haven't been checked against measurements, and aren't rates of growth or etching.", "tables": [{"of": "From the gas over saddle 2. It's for a free site and an ideal gas at 1 Torr, and holds while adsorbed molecules mostly desorb again. None is given where they would mostly fill the site.", "rates": [{"celsius": 400, "log10_per_second": {"r²SCAN+rVV10": 1.0, "HSE06-D3(BJ)": 2.4, "rev-vdW-DF2": 0.9, "RPBE": -5.7}, "spread_in_decades": 1.5}, {"celsius": 600, "log10_per_second": {"r²SCAN+rVV10": 1.0, "HSE06-D3(BJ)": 2.1, "rev-vdW-DF2": 1.0, "RPBE": -4.2}, "spread_in_decades": 1.1}, {"celsius": 800, "log10_per_second": {"r²SCAN+rVV10": 1.1, "HSE06-D3(BJ)": 1.9, "rev-vdW-DF2": 1.0, "RPBE": -3.2}, "spread_in_decades": 0.9}, {"celsius": 1000, "log10_per_second": {"r²SCAN+rVV10": 1.1, "HSE06-D3(BJ)": 1.8, "rev-vdW-DF2": 1.1, "RPBE": -2.5}, "spread_in_decades": 0.7}]}, {"of": "From the adsorbed complex over saddle 2. The molecule can desorb instead, so this doesn't rank gases by how readily they react.", "rates": [{"celsius": 400, "log10_per_second": {"r²SCAN+rVV10": 9.5, "HSE06-D3(BJ)": 9.4, "rev-vdW-DF2": 9.4, "RPBE": null}, "spread_in_decades": 0.1}, {"celsius": 600, "log10_per_second": {"r²SCAN+rVV10": 9.9, "HSE06-D3(BJ)": 9.9, "rev-vdW-DF2": 9.8, "RPBE": null}, "spread_in_decades": 0.1}, {"celsius": 800, "log10_per_second": {"r²SCAN+rVV10": 10.2, "HSE06-D3(BJ)": 10.2, "rev-vdW-DF2": 10.1, "RPBE": null}, "spread_in_decades": 0.1}, {"celsius": 1000, "log10_per_second": {"r²SCAN+rVV10": 10.4, "HSE06-D3(BJ)": 10.3, "rev-vdW-DF2": 10.3, "RPBE": null}, "spread_in_decades": 0.1}]}, {"of": "Backwards from the path's end over saddle 2.", "rates": [{"celsius": 400, "log10_per_second": {"r²SCAN+rVV10": 1.2, "HSE06-D3(BJ)": 1.3, "rev-vdW-DF2": 1.3, "RPBE": 0.6}, "spread_in_decades": 0.1}, {"celsius": 600, "log10_per_second": {"r²SCAN+rVV10": 3.6, "HSE06-D3(BJ)": 3.8, "rev-vdW-DF2": 3.8, "RPBE": 3.3}, "spread_in_decades": 0.2}, {"celsius": 800, "log10_per_second": {"r²SCAN+rVV10": 5.2, "HSE06-D3(BJ)": 5.3, "rev-vdW-DF2": 5.3, "RPBE": 4.9}, "spread_in_decades": 0.1}, {"celsius": 1000, "log10_per_second": {"r²SCAN+rVV10": 6.3, "HSE06-D3(BJ)": 6.4, "rev-vdW-DF2": 6.4, "RPBE": 6.0}, "spread_in_decades": 0.1}]}]}, "notes": ["Where two minima follow each other on the path, the saddle between them wasn't located. They can differ in conformation or in bonding.", "HSE06-D3(BJ)'s values are less sure, since the program warned of saddle 1 (dispersion reference change)."], "states": {"about": "All of these are r²SCAN+rVV10's, unless a key names another method. An atom's number is its place in the cell, and a bonded neighbour is any atom within about 1.3 times the sum of the covalent radii, which at a saddle can be a mere contact. Energies count from the surface before the step, with any arriving gas far away. An imaginary wavenumber is from DFT's curvature along a direction that the optimiser's model gave, so its size is a lower limit. Stiff vibrations are the harmonic ones above 1300 cm⁻¹, of the atoms around the reacting bonds alone. Bader's charges are left out where their basins were doubtful, and on a slab with covalent bonds between like atoms, where their signs can mislead. Löwdin's are on another scale, and are too positive by the electrons that their orbitals miss, as their mean shows. Atoms' moments are Hirshfeld's. A slab's gap and edges are those of the whole thin slab at its k-points, surface states and underside included, so they aren't the material's own. Those points omit Γ, so they can overstate even the slab's gap, and serve only to compare states. Where a molecule has no bound empty level, its LUMO is a state of its box. The dipole is the whole cell's, and is positive where its positive end is on top.", "in_order": [{"state": "the surface before the step", "is": "a minimum", "bonded_neighbours_Å": {"Si11": "Si27 2.41, Si12 2.43, As23 2.48", "Si12": "Si24 2.35, Si28 2.35, Si11 2.43"}, "loewdin_charges_e": {"Si11": -0.12, "Si12": 0.02, "mean of all atoms": 0.04}, "moments_muB": {"cell": 1.0, "Si12": 0.58}, "gap_eV": {"r²SCAN+rVV10": 1.09, "HSE06-D3(BJ)": 1.4}, "band_edges_from_the_vacuum_eV": {"r²SCAN+rVV10": {"highest_filled": -4.86, "lowest_empty": -3.77}, "HSE06-D3(BJ)": {"highest_filled": -5.0, "lowest_empty": -3.6}}, "dipole_e_Å": 0.05}, {"state": "the arriving gas", "is": "a molecule of SiHCl₃", "lengths_Å": {"Si159–Cl160": 2.03}, "stiff_vibrations_per_cm": [2303], "bonded_neighbours_Å": {"Si159": "H163 1.47, Cl162 2.03, Cl160 2.03, Cl161 2.03", "Cl160": "Si159 2.03"}, "loewdin_charges_e": {"Si159": 1.09, "Cl160": -0.22, "mean of all atoms": 0.07}, "homo_lumo_gap_eV": {"r²SCAN+rVV10": 7.45, "HSE06-D3(BJ)": 8.21}}, {"state": "the adsorbed complex", "is": "a minimum off the path, the lowest that was found with the gas whole, which may lie at another site", "energy_eV": -0.38, "lengths_Å": {"Si159–Cl160": 2.03, "Si159–Si12": 3.75, "Si159–H153": 3.01}, "stiff_vibrations_per_cm": [2276], "bonded_neighbours_Å": {"Si12": "Si28 2.34, Si24 2.35, Si11 2.43", "H153": "Si9 1.49", "Si159": "H163 1.47, Cl160 2.03, Cl162 2.03, Cl161 2.04", "Cl160": "Si159 2.03"}, "loewdin_charges_e": {"Si12": 0.01, "H153": -0.06, "Si159": 1.05, "Cl160": -0.2, "mean of all atoms": 0.04}, "moments_muB": {"cell": 1.0, "Si12": 0.53}, "gap_eV": {"r²SCAN+rVV10": 1.06, "HSE06-D3(BJ)": 1.38}, "dipole_e_Å": -0.05}, {"state": "the path's start", "is": "a minimum", "energy_eV": -0.33, "lengths_Å": {"Si159–Si11": 4.62, "Cl160–Si12": 3.96, "Si159–Cl160": 2.04}}, {"state": "intermediate 1", "is": "a minimum", "energy_eV": -0.32, "lengths_Å": {"Si159–Si11": 3.74, "Cl160–Si12": 5.36, "Si159–Cl160": 2.03}}, {"state": "saddle 1", "is": "a saddle", "energy_eV": -0.19, "lengths_Å": {"Si159–Si11": 2.82, "Cl160–Si12": 4.4, "Si159–Cl160": 2.06}, "angles_deg": {"Cl160–Si159–Si11": 86, "Si159–Cl160–Si12": 90}, "imaginary_wavenumber_per_cm": 42, "stiff_vibrations_per_cm": [2160], "bonded_neighbours_Å": {"Si11": "Si27 2.39, Si12 2.42, Si159 2.82, As23 2.46", "Si12": "Si24 2.34, Si28 2.34, Si11 2.42", "Si159": "H163 1.48, Cl160 2.06, Cl162 2.07, Cl161 2.10, Si11 2.82", "Cl160": "Si159 2.06"}, "loewdin_charges_e": {"Si11": -0.05, "Si12": 0.03, "Si159": 0.96, "Cl160": -0.23, "mean of all atoms": 0.04}, "moments_muB": {"cell": 1.0, "Si12": 0.59}, "gap_eV": {"r²SCAN+rVV10": 1.13, "HSE06-D3(BJ)": 1.46}, "dipole_e_Å": -0.48}, {"state": "intermediate 2", "is": "a minimum", "energy_eV": -0.2, "lengths_Å": {"Si159–Si11": 2.65, "Cl160–Si12": 4.26, "Si159–Cl160": 2.08}}, {"state": "saddle 2", "is": "a saddle", "energy_eV": -0.12, "lengths_Å": {"Si159–Si11": 2.45, "Cl160–Si12": 3.74, "Si159–Cl160": 2.18}, "angles_deg": {"Cl160–Si159–Si11": 84, "Si159–Cl160–Si12": 90}, "imaginary_wavenumber_per_cm": 43, "stiff_vibrations_per_cm": [2117], "bonded_neighbours_Å": {"Si11": "Si27 2.36, Si12 2.40, Si159 2.45, As23 2.45", "Si12": "Si24 2.34, Si28 2.35, Si11 2.40", "Si159": "H163 1.49, Cl161 2.12, Cl160 2.18, Cl162 2.19, Si11 2.45", "Cl160": "Si159 2.18"}, "loewdin_charges_e": {"Si11": 0.09, "Si12": 0.05, "Si159": 0.84, "Cl160": -0.31, "mean of all atoms": 0.04}, "moments_muB": {"cell": 1.0, "Si12": 0.59}, "gap_eV": {"r²SCAN+rVV10": 1.21, "HSE06-D3(BJ)": 1.54}, "dipole_e_Å": -0.77}, {"state": "intermediate 3", "is": "a minimum", "energy_eV": -1.51, "lengths_Å": {"Si159–Si11": 2.33, "Cl160–Si12": 2.08, "Si159–Cl160": 4.22}, "stiff_vibrations_per_cm": [2225], "bonded_neighbours_Å": {"Si11": "Si159 2.33, Si27 2.34, Si12 2.37, As23 2.50", "Si12": "Cl160 2.08, Si28 2.33, Si24 2.35, Si11 2.37", "Si159": "H163 1.48, Cl161 2.05, Cl162 2.06, Si11 2.33", "Cl160": "Si12 2.08"}, "loewdin_charges_e": {"Si11": -0.01, "Si12": 0.38, "Si159": 0.81, "Cl160": -0.24, "mean of all atoms": 0.04}, "moments_muB": {"cell": 1.0, "Si11": 0.14, "Si38": 0.12}, "gap_eV": {"r²SCAN+rVV10": 0.27, "HSE06-D3(BJ)": 0.44}, "dipole_e_Å": -0.02}, {"state": "the path's end", "is": "a minimum", "energy_eV": -1.58, "lengths_Å": {"Si159–Si11": 2.33, "Cl160–Si12": 2.09, "Si159–Cl160": 3.98}, "stiff_vibrations_per_cm": [2233], "bonded_neighbours_Å": {"Si11": "Si159 2.33, Si27 2.34, Si12 2.37, As23 2.46", "Si12": "Cl160 2.09, Si28 2.34, Si24 2.35, Si11 2.37", "Si159": "H163 1.48, Cl161 2.05, Cl162 2.07, Si11 2.33", "Cl160": "Si12 2.09"}, "loewdin_charges_e": {"Si11": 0.0, "Si12": 0.37, "Si159": 0.8, "Cl160": -0.25, "mean of all atoms": 0.04}, "moments_muB": {"cell": 1.0, "Si11": 0.12}, "gap_eV": {"r²SCAN+rVV10": 0.24, "HSE06-D3(BJ)": 0.4}, "dipole_e_Å": -0.02}]}, "structures": {"about": "Positions in Å of the reacting groups and the atoms that hold them, with the vacuum along +z. The slab is periodic in its plane, so two bonded atoms may be printed a cell apart. The minima and saddles are r²SCAN+rVV10's.", "the path's start": "Si11 8.26 7.70 15.33; Si12 10.65 7.71 14.90; As23 7.81 5.85 13.75; Si24 11.42 5.80 13.80; Si27 7.83 9.52 13.81; Si28 11.43 9.61 13.77; Si159 11.63 6.59 18.29; Cl160 13.30 6.00 17.29; Cl161 11.65 5.72 20.13; Cl162 11.64 8.61 18.50; H163 10.43 6.16 17.57", "saddle 1": "Si11 8.31 7.70 15.23; Si12 10.71 7.71 14.92; As23 7.81 5.82 13.73; Si24 11.43 5.79 13.79; Si27 7.81 9.55 13.80; Si28 11.43 9.62 13.77; Si159 6.56 6.99 17.32; Cl160 8.25 6.30 18.28; Cl161 5.09 6.28 18.65; Cl162 6.20 9.02 17.47; H163 6.05 6.29 16.12", "saddle 2": "Si11 8.35 7.74 15.12; Si12 10.75 7.71 14.94; As23 7.81 5.79 13.73; Si24 11.43 5.78 13.80; Si27 7.79 9.60 13.78; Si28 11.43 9.62 13.77; Si159 7.02 7.17 17.09; Cl160 8.83 6.15 17.75; Cl161 6.13 6.95 19.00; Cl162 6.12 9.15 16.85; H163 6.17 6.20 16.33", "the path's end": "Si11 8.52 7.77 15.02; Si12 10.88 7.72 14.95; As23 7.79 5.76 13.80; Si24 11.46 5.76 13.78; Si27 7.80 9.63 13.79; Si28 11.45 9.64 13.75; Si159 7.74 7.35 17.17; Cl160 11.69 7.70 16.87; Cl161 7.31 9.08 18.18; Cl162 6.02 6.21 17.07; H163 8.70 6.58 18.00"}, "run_times": ["relaxations with the learned potential PET-MAD and D3(BJ) (158 atoms): 51 s on 8 vCPUs (AMD EPYC).", "r²SCAN+rVV10 relaxation in our DFT code, with the learned potential PET-MAD choosing the steps, 6 runs (158 to 163 atoms): 264 to 556 s each on 16 vCPUs (AMD EPYC).", "r²SCAN+rVV10 single point in our DFT code, with a search for lower electronic states, 13 runs (158 to 163 atoms): 174 to 460 s each on 16 vCPUs (AMD EPYC).", "search for the step's paths with the learned potential PET-MAD and D3(BJ) (163 atoms): 2,865 s on 16 vCPUs (AMD EPYC).", "r²SCAN+rVV10 relaxation of a molecule in our DFT code, with the learned potential PET-MAD choosing the steps (5 atoms): 15 s on 8 vCPUs (AMD EPYC).", "r²SCAN+rVV10 single point of a molecule in our DFT code, with a search for lower electronic states (5 atoms): 18 s on 8 vCPUs (AMD EPYC).", "r²SCAN+rVV10 search for saddles and their ends in our DFT code, with the learned potential PET-MAD choosing the steps (163 atoms): 13,995 s on 16 vCPUs (AMD EPYC).", "rev-vdW-DF2 single point of a molecule in our DFT code, with a search for lower electronic states (5 atoms): 12 s on 8 vCPUs (AMD EPYC).", "RPBE single point of a molecule in our DFT code, with a search for lower electronic states (5 atoms): 7 s on 8 vCPUs (AMD EPYC).", "HSE06-D3(BJ) single point of a molecule in our DFT code, with a search for lower electronic states (5 atoms): 16 s on 8 vCPUs (AMD EPYC).", "rev-vdW-DF2 single point in our DFT code, with a search for lower electronic states (158 atoms): 140 s on 16 vCPUs (AMD EPYC).", "RPBE single point in our DFT code, with a search for lower electronic states (158 atoms): 127 s on 16 vCPUs (AMD EPYC).", "HSE06-D3(BJ) single point in our DFT code, with a search for lower electronic states (158 atoms): 20 s on one H200.", "rev-vdW-DF2 single points on 5 structures in our DFT code, with a search for lower electronic states (163 atoms): 862 s on 16 vCPUs (AMD EPYC).", "RPBE single points on 5 structures in our DFT code, with a search for lower electronic states (163 atoms): 1,287 s on 16 vCPUs (AMD EPYC).", "HSE06-D3(BJ) single points on 5 structures in our DFT code, with a search for lower electronic states (163 atoms): 109 s on one H200.", "r²SCAN+rVV10 force constants by finite differences in our DFT code, 6 runs (158 to 163 atoms): 1,517 to 2,990 s each on 16 vCPUs (AMD EPYC, Intel Xeon).", "r²SCAN+rVV10 force constants by finite differences in our DFT code (5 atoms): 65 s on 8 vCPUs (AMD EPYC)."]}